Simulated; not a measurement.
{"formula": "V2O5", "space_group": "Pmmn", "property": "Seebeck coefficient against doping and temperature", "of": {"carriers": "holes"}, "method": {"name": "Boltzmann equation at a constant relaxation time, on HSE06's bands with spin–orbit coupling, as our own script fitted them to its levels and r²SCAN's", "program": "The DFT code and BoltzTraP2 26.3.1", "known_error": "In our only tests with gaps over 1 eV in r²SCAN, on three oxides and TiCoSb, whose gaps reach 2.2 eV, it fell short of all 14 measured coefficients, typically by a third. Our checks add no k-points between the lines that a note describes, so a value can occasionally be off by several times what they show, above all where many bands cross near an edge, as in a supercell."}, "notes": ["Each mass is that of one parabolic band with as many holes and the same conductivity or Seebeck coefficient.", "The values without an axis are for grains of all orientations side by side.", "While one sign of carrier conducts, the coefficient depends on how the relaxation time changes with energy, and not on its length. The second set of values has scattering in proportion to the density of states, which in doped crystals missed measurements by more, nearly always falling short, and sometimes had the wrong sign.", "Doping only moves the Fermi level in the static crystal's bands, which is crude at 10²¹ per cm³. Phonon drag and polarons are left out, and whether the crystal can be so doped or so heated isn't calculated.", "The remaining notes are on the crystal's structure and ground state.", "In our tests on thirteen oxides of pentavalent V, the gap in r²SCAN was from 13% narrower than the measured one to 30% wider, and more often wider."], "caution": "Some of these results are doubtful; see the notes after them.", "structure": {"origin_choice": 2, "cell": {"a": 3.535, "b": 11.563, "c": 4.222}, "sites": [["V", "4e", 0.25, 0.1018, 0.1119], ["O", "2a", 0.25, 0.25, 0.0065], ["O", "4e", 0.25, 0.1032, 0.4853], ["O", "4e", 0.25, 0.5687, 0.9962]], "relaxed_in": "r²SCAN+rVV10", "starting_structure": "a measured one from the Crystallography Open Database"}, "values": {"net_doping_per_cm3": [1e+18, 1e+19, 1e+20, 1e+21], "seebeck_coefficient_microvolt_per_K": {"300 K": [694, 496, 300, 124], "600 K": [785, 586, 389, 200], "900 K": [840, 642, 444, 251]}, "seebeck_coefficient_with_scattering_by_density_of_states_microvolt_per_K": {"300 K": [654, 456, 260, 84], "600 K": [731, 533, 335, 145], "900 K": [783, 585, 387, 195]}, "seebeck_coefficient_by_axis_microvolt_per_K": {"a": {"300 K": [687, 489, 292, 110], "600 K": [770, 572, 374, 186], "900 K": [835, 636, 439, 249]}, "b": {"300 K": [729, 531, 339, 174], "600 K": [824, 625, 427, 230], "900 K": [861, 663, 465, 266]}, "c": {"300 K": [693, 495, 299, 121], "600 K": [783, 585, 388, 199], "900 K": [838, 640, 442, 249]}}, "conductivity_over_relaxation_time_1e18_per_ohm_m_s": {"300 K": [0.011, 0.11, 1.1, 11], "600 K": [0.01, 0.1, 1.0, 9.7], "900 K": [0.009, 0.09, 0.9, 8.6]}, "conductivity_over_relaxation_time_by_axis_1e18_per_ohm_m_s": {"a": {"300 K": [0.007, 0.07, 0.69, 6.3], "600 K": [0.0056, 0.056, 0.56, 5.1], "900 K": [0.0047, 0.047, 0.47, 4.4]}, "b": {"300 K": [0.0024, 0.024, 0.24, 3.0], "600 K": [0.003, 0.03, 0.3, 3.2], "900 K": [0.0031, 0.031, 0.31, 3.1]}, "c": {"300 K": [0.025, 0.25, 2.5, 24], "600 K": [0.022, 0.22, 2.2, 21], "900 K": [0.019, 0.19, 1.9, 18]}}, "fermi_level_below_the_valence_band_top_eV": {"300 K": [-0.15, -0.09, -0.03, 0.06], "600 K": [-0.35, -0.23, -0.11, 0.03], "900 K": [-0.58, -0.4, -0.22, -0.03]}, "conductivity_mass_in_electron_masses": {"300 K": [2.5, 2.5, 2.5, 2.6], "600 K": [2.8, 2.8, 2.8, 2.9], "900 K": [3.1, 3.1, 3.1, 3.3]}, "seebeck_mass_in_electron_masses": {"300 K": [4.7, 4.7, 4.7, 4.7], "600 K": [4.8, 4.8, 4.8, 4.8], "900 K": [4.9, 4.9, 4.9, 4.9]}, "highest_power_factor_over_relaxation_time_1e10_W_per_m_K2_s": {"300 K": 17, "600 K": 39, "900 K": 55}, "doping_at_that_power_factor_per_cm3": {"300 K": 7e+20, "600 K": 1e+21, "900 K": 1e+21}, "seebeck_coefficient_at_that_power_factor_microvolt_per_K": {"300 K": 144, "600 K": 200, "900 K": 251}, "gap_of_these_bands_eV": 3.26}, "ground_state": {"method": "r²SCAN+rVV10", "program": "dft", "energy_above_hull_meV_per_atom": null, "magnetic_order": "none"}, "notes_on_the_results": {"notes": ["The bands are r²SCAN's, corrected by a fit to HSE06's own levels at 42 k-points. Near the edges the fit misses a point that is left out of it by about 5 meV, on average.", "The bands have a gap of 3.26 eV, against a gap of 2.06 eV in r²SCAN with spin–orbit coupling.", "Within 0.3 eV of their top, the valence bands have maxima at the zone-boundary point k = (0.5, 0, 0.5) (one valley, shared by 2 bands), at the zone-boundary point k = (0.5, 0.5, 0.5) (one valley, shared by 2 bands, 0.05 eV lower) and at the zone-boundary point k = (0.5, 0, 0.5) (one valley, 0.24 eV lower). Here k is in the reciprocal axes of the conventional cell. Valleys with a barrier of under 15 meV between them count as one. Where two bands cross, the interpolation can make the crossing look like a valley.", "The sums count the calculated bands' states within 1.2 eV of the band edges, with BoltzTraP2's limit on the Fermi function's argument (fd._FD_XMAX) set to 60. For the second set, our script finds the mean squared velocity at each energy in bins of 0.005 meV, on up to eight randomly shifted k-meshes.", "BoltzTraP2 interpolated the bands from 540 k-points that symmetry leaves distinct, and misses further points near the edges by about 1 meV. The crystal's lattice planes lie up to 11.6 Å apart, so each k-point near a band edge was put on a line of 16 across the zone, at right angles to those planes. As a check, the sums were repeated with lines of half as many, and with a Fourier series that is smoother from one line to the next, each time with other random shifts. That changes the given tables of Seebeck coefficients and conductivities by 4% or less, with a coefficient's size taken as at least 86 μV/K and at most 500.", "The highest power factor is sought among the dopings of 10¹⁷ to 10²¹ per cm³ that give the coefficient the carriers' own sign, and leave the Fermi level within 0.5 eV of the gap. At 600 and 900 K it is still rising at one of those limits.", "The remaining notes are on the crystal's structure and ground state.", "The crystal's relaxation began in space group Pmn2_1 with 14 atoms in the primitive cell, and ended within 0.03 Å of the higher symmetry of space group Pmmn."]}, "run_times": {"this_property": ["r²SCAN single point, 2 runs (14 atoms): 6 s (48 k-points) and 13 s (224 k-points) on 4 vCPUs (AMD EPYC).", "r²SCAN single point with band energies (14 atoms, 48 k-points, bands at 97 k-points): 8 s on 16 vCPUs (AMD EPYC).", "r²SCAN single point with band energies, 2 runs (14 atoms, 48 k-points): 6 s (bands at 8 k-points) and 7 s (bands at 31 k-points) on 4 vCPUs (AMD EPYC).", "r²SCAN+SOC single point with band energies, 9 runs (14 atoms, 48 k-points): from 19 s (bands at 12 k-points) to 2.4 min (bands at 107 k-points) on 16 vCPUs, summing to 13 min.", "Gaussian-process model of a hybrid's correction to the bands, 3 runs: 2 s each on 4 vCPUs (AMD EPYC), summing to 6 s.", "HSE06+SOC single point with band energies, 2 runs (14 atoms, 30 k-points, light settings): 7.2 min (bands at 18 k-points) and 9.0 min (bands at 12 k-points) on 16 vCPUs (AMD EPYC).", "BoltzTraP2, band interpolation and Boltzmann transport, 3 runs (14 atoms, 10 bands): from 22 s (300 irreducible k-points) to 38 s (540 irreducible k-points) on 4 vCPUs (AMD EPYC), summing to 94 s.", "BoltzTraP2, band interpolation and search for valleys (14 atoms, 10 bands, 119 irreducible k-points): 4 s on 4 vCPUs (AMD EPYC).", "Together these used 8.0 vCPU-hours."]}}